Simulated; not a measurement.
{"formula": "YScMg4", "space_group": "Immm", "property": "electric field gradients and quadrupole couplings", "method": {"name": "r²SCAN", "program": "dft", "known_error": "In our tests on 74 crystals, none a known magnet or with a U, 83 quadrupole couplings lay typically 10% from the measured ones, but small ones can be far off, and in four salts with nearly degenerate d orbitals Fe's Mössbauer splittings were mostly 1.6 to 3 times too large."}, "notes": ["The gradients are for atoms at rest. Vzz is the tensor's principal value of largest size. A coupling is the size of eQVzz/h, for the isotope's tabulated quadrupole moment Q (Stone, IAEA, INDC(NDS)-0833, 2021).", "The gradients are those of the magnetic state, whose order, uneven filling of the orbitals or slight distortion can give a site a gradient or an asymmetry that the structure's symmetry forbids. Where it makes a site's atoms differ, the largest is given. An NQR line leaves out the hyperfine field of that order, which would split it."], "caution": "Some of these results are doubtful; see the notes after them.", "values": {"sites": {"Y": {"Vzz_1e21_V_per_m2": -2.87, "asymmetry": 0.06}, "Sc": {"Vzz_1e21_V_per_m2": -2.13, "asymmetry": 0.02, "Vzz_axis": "along b (towards a neighbouring Y)", "isotope": "45Sc", "quadrupole_coupling_size_MHz": 11.3, "highest_NQR_line_MHz": 2.43}, "Mg": {"Vzz_1e21_V_per_m2": 1.35, "asymmetry": 0.01, "isotope": "25Mg", "quadrupole_coupling_size_MHz": 6.5, "highest_NQR_line_MHz": 1.95}}}, "structure": {"cell": {"a": 5.149, "b": 6.512, "c": 8.909}, "sites": [["Y", "2a", 0, 0, 0], ["Sc", "2d", 0.5, 0, 0.5], ["Mg", "8l", 0, 0.2482, 0.3335]], "relaxed_in": "r²SCAN", "starting_structure": "a calculated one from the Alexandria database"}, "ground_state": {"method": "r²SCAN", "program": "dft", "energy_above_hull_meV_per_atom": 45, "magnetic_order": "antiferromagnetic"}, "notes_on_the_results": {"notes": ["At Y and Mg, a coarser mesh of k-points may change the gradient by up to a quarter, or by 0.04 × 10²¹ V/m² where it is small.", "The remaining notes are on the crystal's structure and ground state.", "Only some starts reach its moments, and DFT often gives such a metal moments that the real one lacks, so this one's may not be real."]}, "run_times": {"this_property": ["r²SCAN single point with electric field gradients, 2 runs (12 atoms, spin-polarised): 81 s (300 k-points) and 96 s (640 k-points) on 16 vCPUs (AMD EPYC)."]}}